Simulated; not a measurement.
{"formula": "Zr2Fe3Ga", "space_group": "P6_3/mmc", "property": "magnetocrystalline anisotropy and orbital moments", "method": {"name": "r²SCAN with spin–orbit coupling, in the projected form, by second variation, summed by tetrahedra, without the spins' canting", "program": "dft", "known_error": "On 20 ferromagnetic metals in our tests, given their measured structures and orders, it had the measured easy direction for 16 and the anisotropy constant within a factor of two for 10, but another order can reverse its sign. r²SCAN has no unique form for spins that can tilt. On 60 random magnets with small cells, in the DFT code but with smearing, older PAW data and coarser k-meshes, the spin–orbit part in its multicollinear form, which we trust less, differed from the projected form's by a median of 21%, and had the other sign for 6."}, "notes": ["The anisotropy is for 0 K, and includes the dipolar energy. We haven't tested the orbital moments against measurements.", "The remaining notes are on the crystal's structure and ground state.", "r²SCAN puts the magnetic metals Cr, Fe and Co too low in energy beside many of their compounds, so one that has been made can seem unstable, most of all where that element is among its competing phases.", "r²SCAN can give a metal moments that are too large, or that the real one lacks, and can choose the wrong order."], "values": {"anisotropy_constant_MJ_per_m3": 0.78, "anisotropy_energy_meV_per_magnetic_atom": 0.15, "easy_axis": "c", "direction_is_clear_of_the_k_point_error": true, "orbital_moments_μB": {"spins along c": {"Zr": -0.019, "Fe": 0.051}, "spins along a": {"Zr": -0.005, "Fe": 0.046}}}, "structure": {"cell": {"a": 5.046, "c": 8.258}, "sites": [["Zr", "4f", "1/3", "2/3", 0.0629], ["Fe", "6h", 0.8284, 0.6568, 0.25], ["Ga", "2a", 0, 0, 0]], "relaxed_in": "r²SCAN", "starting_structure": "a calculated one from the Materials Project"}, "ground_state": {"method": "r²SCAN", "program": "dft", "energy_above_hull_meV_per_atom": 17, "magnetic_order": "antiferromagnetic"}, "notes_on_the_results": {"notes": ["In the calculated order, spins are parallel out to 4.37 Å, and opposed in all of the Fe–Fe pairs at 4.39 Å and in all at 5.03 Å. The real crystal's pattern can be another.", "Spin–orbit coupling is added to the collinear state by second variation. In r²SCAN the spin moments within atomic spheres are Zr ±0.24, Fe ±2.45 μB.", "The easy axis is c. Spins at right angles to it, along a, cost 0.147 meV per magnetic atom more, so K = 0.78 MJ/m³, to within about 0.03 from the k-points and how they are summed.", "In meV per magnetic atom, the energy along a less that along c is made of +0.244 from spin–orbit coupling in second variation with smearing, −0.012 from removing the smearing and −0.085 from the dipolar fields between the atoms (without a sample's shape). Half the change in each element's spin–orbit energy is Zr +0.002, Fe +0.238, Ga +0.001. That splits what two elements cause together equally between them, and would add up to the first part if second order were exact.", "Orbital moments are means over a site's atoms, projected on orthogonalised (Löwdin) atomic orbitals, in second variation, and positive where parallel to the atom's spin.", "The dipolar part is summed over the spin density of the run without spin–orbit coupling. It leaves out each atom's field on itself, taking an atom to be all the points that lie nearest to it. With touching spheres as the atoms, it would be −0.084 meV per magnetic atom, in place of −0.085.", "In its projected form, r²SCAN sees the spin density only along the direction that is being tested, so a tilt of the spins away from that direction has no exchange field. Symmetry lets the spins cant when they lie along some of these directions. The projected form leaves out the energy of that canting, which can exceed the whole anisotropy, and reverse its sign.", "The finest k-mesh has 8,640 points. The directions' energies are summed on it by tetrahedra, which have no smearing but converge more slowly with the k-mesh. The density, the spin and orbital moments and the elements' shares have a Gaussian smearing of 0.1 eV. The PAW data and the cutoff, of 561 eV, are the defaults of the DFT code."]}, "run_times": {"this_property": ["r²SCAN single point (12 atoms, 320 k-points, spin-polarised): 49 s on 4 vCPUs (Intel Xeon).", "NumPy and SciPy, dipolar sum over the spin density: 9 s on 4 vCPUs (Intel Xeon).", "r²SCAN single point with force-theorem magnetic anisotropy, continued from the converged state, 2 runs (12 atoms, 320 k-points, spin-polarised): 7.2 min (2,560-point k-mesh for the non-self-consistent bands) and 14 min (8,640-point k-mesh for the non-self-consistent bands) on 4 vCPUs (Intel Xeon).", "Together these used 90 vCPU-minutes."]}}